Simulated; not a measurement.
{"formula": "Sr3RhTi2O9", "space_group": "P4/mmm", "property": "orbital make-up of the electronic states", "method": {"name": "r²SCAN, with Löwdin's projections of the states", "program": "our DFT code", "known_error": "In our tests on 61 crystals, our DFT code and VASP agreed within 0.05 eV on a centre and 1 point on a share nine times in ten, but another choice of orbitals often changes a share by 10 to 60% of itself, and typically moves a centre by 0.1 eV, or by 0.3 for an early metal's d and 0.7 for a metal's p."}, "notes": ["Our DFT code projects the states on free atoms' orbitals, made orthogonal by Löwdin's method, and our own script averages over energy, so counts and shares are approximate.", "A shell's centre is the mean energy of the middle 80% of its filled states, over all its element's atoms, and its marks are the means around their 10% and 90% points. Its count includes its share of the bonds, so a formally empty shell has one too.", "What a shell has below the lowest energy that is counted, as in the 2s bands of N, O and F, is left out, so its count can be short.", "Energies are from the Fermi level, and states are counted down to −12 eV. A shell may have gaps between its marks, so its centre is a mean and needn't be a level. Weight in a distant band can pull a mark far out, and the centre too.", "Densities of states are of both spins, and are converged to about 5%, except beside narrow peaks and in dips. Those at the Fermi level are averaged over about 0.1 eV, so beside a steep edge they take in its tail.", "The rest of the states lies in shells that aren't named, such as most elements' outer s, or in no orbital, as between the atoms. Most metals' empty p shells aren't projected on, so their neighbours' counts and shares take in part of that weight.", "The empty d shell of Sr is projected on for the shares, and not for the counts.", "The d shell of Sr is wide enough to take in part of the neighbours' states, so its weight at the Fermi level can be too high.", "The remaining notes are on the crystal's structure and ground state.", "Without a U, r²SCAN can turn an insulating oxide or halide with moments into a metal.", "r²SCAN can give a metal moments that are too large, or that the real one lacks, and can choose the wrong order."], "caution": "The crystal's structure or ground state is in some doubt; see the notes after the results.", "structure": {"cell": {"a": 3.913, "c": 11.739}, "sites": [["Sr", "1a", 0, 0, 0], ["Sr", "2g", 0, 0, 0.3315], ["Rh", "1d", 0.5, 0.5, 0.5], ["Ti", "2h", 0.5, 0.5, 0.166], ["O", "1c", 0.5, 0.5, 0], ["O", "2e", 0, 0.5, 0.5], ["O", "2h", 0.5, 0.5, 0.3307], ["O", "4i", 0, 0.5, 0.1653]], "relaxed_in": "r²SCAN", "starting_structure": "a calculated one, made by putting other elements into a structure from the Materials Project or the Crystallography Open Database and relaxing it with the learned potential PET-OMat"}, "values": {"filled_shells": {"Rh 4d": {"electrons_per_atom": 6.9, "centre_eV": -4.04, "lower_mark_eV": -6.9, "upper_mark_eV": -0.5}, "Ti 3d": {"electrons_per_atom": 2.0, "centre_eV": -4.26, "lower_mark_eV": -5.3, "upper_mark_eV": -2.5}, "O 2p": {"electrons_per_atom": 5.0, "centre_eV": -3.33, "lower_mark_eV": -5.6, "upper_mark_eV": -1.4}}, "states_at_the_fermi_level_per_eV_per_atom": 0.14, "mean_states_per_eV_per_atom_in_ranges_from_the_fermi_level": {"−1.5 to 0 eV": 0.32, "−0.3 to 0 eV": 0.11, "0 to 0.3 eV": 0.2, "0 to 1.5 eV": 0.087}, "shares_at_the_fermi_level_percent": {"Rh 4d": 54, "O 2p": 40, "Sr 4d": 3, "the rest": 3}, "states_at_the_fermi_level_per_eV_per_atom_of_its_element": {"Sr 4d": 0.019, "Rh 4d": 1.1, "Ti 3d": 0.003, "O 2p": 0.092}}, "ground_state": {"method": "r²SCAN", "program": "our DFT code", "energy_above_hull_meV_per_atom": 20, "magnetic_order": "ferromagnetic", "kind_of_order_is_decided_in_this_method": false}, "notes_on_the_results": {"notes": ["Within 1.5 eV of the Fermi level the density of states, per eV and atom and averaged over about 0.1 eV, is highest (0.62) at −1.25 eV. Within 1.5 eV of the Fermi level it is lowest (0.043) at +0.75 eV.", "The remaining notes are on the crystal's structure and ground state.", "Another structure of this formula, one from Alexandria in space group P-3m1, lies 20 meV per atom below the crystal.", "The magnetic order is undecided, since the lowest states are too close to rank with confidence.", "The ground state leaves out spin–orbit coupling, which is strong on Rh, and can change or remove the moments, and with them the order and any gap."]}, "run_times": {"this_property": ["Our DFT code, r²SCAN single point with density of states, 2 runs (15 atoms, 243 k-points, 1,734-point k-mesh for the density of states, spin-polarised): 40 to 41 s each on 16 vCPUs (AMD EPYC).", "Of these, the runs added for the analysis of the shells (methods run: r²SCAN) used 11 vCPU-minutes.", "Of these, the runs added for the analysis of the Fermi level (methods run: r²SCAN) used 11 vCPU-minutes.", "A calculation may also rest on runs that weren't added for it."]}}